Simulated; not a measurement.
{"formula": "YPd3S4", "space_group": "Pm-3n", "property": "surface energy and work function", "of": {"face": "(1 1 1)", "termination": "half a plane of Y, with Pd3S4 at 0.96 Å beneath it as cut"}, "method": {"name": "r²SCAN on a slab", "program": "dft", "known_error": "In our r²SCAN tests, work functions were 0.2 eV too low on average and up to 0.7 (37 faces of 16 crystals), and five elements' mean surface energies within 21% of measurement; compounds' are untested."}, "notes": ["The surface stress is rough: in our test on one face of a metal, it went from 0.8 to 1.9 N/m with the mesh and the thickness.", "The cut leaves half of one plane on each side, and a face that ends in a whole plane can have very different values.", "The cut breaks 7.8 Pd–S (2.36 Å) and 7.8 Y–S (2.89 Å) bonds per nm², for the two new faces together.", "The slab is bare and stoichiometric. A learned potential (PET-OMat) chose its cut and starting positions, from which r²SCAN relaxed it. A reconstruction may have been missed, and no other thickness was tried."], "structure": {"cell": {"a": 6.672}, "sites": [["Y", "2a", 0, 0, 0], ["Pd", "6c", 0.25, 0, 0.5], ["S", "8e", 0.25, 0.25, 0.25]], "relaxed_in": "r²SCAN", "starting_structure": "a calculated one from the Materials Project", "slab": {"atoms": 96, "thickness_A": 11.6, "surface_cell": {"a": 9.44, "b": 16.34, "gamma": 90.0}}}, "values": {"surface_energy_J_per_m2": 0.84, "work_function_eV": 4.7, "tensile_surface_stress_averaged_over_directions_N_per_m": 1.4, "outer_atoms_move_out_from_slab_middle_A": {"Y": -0.53}}, "ground_state": {"method": "r²SCAN", "program": "dft", "energy_above_hull_meV_per_atom": 4, "magnetic_order": "none"}, "notes_on_the_results": {"notes": ["Another cut of this face gives 0.86 J/m², as the mean of its two sides."]}, "run_times": {"this_property": ["The learned potential PET-OMat, first guess at the structure, which DFT may not use (16 atoms): 8 s on 4 vCPUs (Intel Xeon).", "The learned potential PET-OMat, screening and relaxations of candidate slabs, 4 runs (at most 112 atoms): from 97 s (1 face) to 5.7 min (7 faces) on 16 vCPUs, summing to 12 min.", "r²SCAN relaxation in a fixed cell, 6 runs (cell with vacuum): from 44 s (48 atoms, 16 k-points, 5 steps) to 5.2 min (96 atoms, 12 k-points, 5 steps) on 16 vCPUs (Intel Xeon), summing to 18 min.", "r²SCAN single point, 8 runs: from 21 s (16 atoms, 756 k-points) to 3.5 min (64 atoms, 45 k-points, cell with vacuum) on 16 vCPUs, summing to 16 min.", "r²SCAN single point, 2 runs: 3.2 min (16 atoms, 612 k-points) and 8.4 min (32 atoms, 408 k-points) on 4 vCPUs (Intel Xeon).", "Together these used 13 vCPU-hours.", "These runs were for 6 cuts of its faces together."]}}